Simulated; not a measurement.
{"formula": "Mo2AlC", "space_group": "R3m", "property": "Bader charges", "method": {"name": "r²SCAN, with Bader's analysis of the density", "program": "our DFT code", "known_error": "In our tests on over 100 crystals, our DFT code's and VASP's mean charges of an element differed by 0.01 e in the median, and by about 0.3 e at most, in perchlorates, where our DFT code's match a calculation with all the electrons."}, "notes": ["Sites are numbered by element in the order of the structure's list, and are given only where an element's atoms differ by 0.05 e or more.", "A Bader charge is not an oxidation state: in a salt it's usually smaller, and in an alloy it also counts how the atoms share the space.", "Our own script averages the atoms' charges, and gives any maximum of the density on a bond between two like atoms of a non-metal or metalloid to those atoms.", "Electrons between the atoms, as in an electride, count as an atom's unless the density has a maximum there."], "caution": "The crystal's structure or ground state is in some doubt; see the notes after the results.", "structure": {"cell": {"a": 3.004, "c": 20.296}, "sites": [["Mo", "3a", 0, 0, 0], ["Mo", "3a", 0, 0, 0.2145], ["Al", "3a", 0, 0, 0.4394], ["C", "3a", 0, 0, 0.6071]], "relaxed_in": "r²SCAN", "starting_structure": "a calculated one from the Alexandria database"}, "values": {"mean_charges_e": {"Mo": 0.4, "Al": 0.61, "C": -1.42}, "charges_of_unlike_sites_e": {"Mo1": 0.35, "Mo2": 0.45}, "mean_basin_volumes_Å3": {"Mo": 15.7, "Al": 12.7, "C": 8.9}}, "ground_state": {"method": "r²SCAN", "program": "our DFT code", "energy_above_hull_meV_per_atom": 77, "magnetic_order": "none"}, "notes_on_the_results": {"notes": ["The remaining notes are on the crystal's structure and ground state.", "Another structure of this formula, one built by analogy with a form of Mo₂GaC, in space group P6_3/mmc, lies 12 meV per atom below the crystal."]}, "run_times": {"this_property": ["Our DFT code, r²SCAN single point with Bader charges (4 atoms, 4,624 k-points): 25 s on 4 vCPUs (AMD EPYC)."]}}